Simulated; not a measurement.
{"formula": "La2Rh5SnB2", "space_group": "P4/mbm", "property": "relaxed structure and formation energy", "method": {"name": "r²SCAN", "program": "dft", "known_error": "On alloys and other crystals with few anions or none in our tests, it missed measured formation enthalpies by 0.05 eV per atom and volumes by 1.5% on average. Its competing phases and elements may have used any of our builds. Put on one zero, their energies agreed within 0.13 meV per atom in nine of ten, but about one magnetic run in fifty ended in another state."}, "notes": ["A learned potential took the relaxation's first steps, and DFT finished it. No distortion of lower symmetry was looked for, except any that an order of spins or orbitals brings, so the crystal may be unstable against one.", "The values with spin–orbit coupling rest on a further run, with no atom moved. All the others leave it out.", "The hull is built from a list of measured and predicted phases of these elements, in the same method. Most of those were relaxed by a learned potential and then loosely by DFT, which in a few left the potential's cell as it was.", "In our tests the cohesive energies of 22 transition metals missed by 0.4 eV per atom on average, and a compound carries its elements' errors in proportion.", "The states at the Fermi level are averaged over about 0.1 eV.", "A label such as Rh1 counts that element's sites, in the structure's order.", "Our list of phases has no other structure of this formula, so none was compared.", "r²SCAN puts grey tin, the reference for Sn, about 0.1 eV per atom too far below white tin, the metal (against the real difference in Mehl et al., arXiv:2010.07168). So a metal's formation energy can be about 0.1 eV too high for each Sn atom, as our fit to measured intermetallics also finds, with a wide scatter. That changes its energy above the hull only where elemental Sn is a competing phase."], "structure": {"cell": {"a": 9.805, "c": 3.293}, "sites": [["La", "4g", 0.1773, 0.6773, 0], ["Rh", "2c", 0, 0.5, 0.5], ["Rh", "8j", 0.0702, 0.2303, 0.5], ["Sn", "2a", 0, 0, 0], ["B", "4g", 0.3813, 0.8813, 0]], "relaxed_in": "r²SCAN", "before_relaxation": {"source": "a calculated one from the Alexandria database", "space_group": "P4/mbm", "cell": {"a": 9.854, "c": 3.315}, "sites": [["La", "4g", 0.1771, 0.6771, 0], ["Rh", "2c", 0, 0.5, 0.5], ["Rh", "8j", 0.0703, 0.2299, 0.5], ["Sn", "2a", 0, 0, 0], ["B", "4g", 0.3804, 0.8804, 0]]}}, "values": {"formation_energy_eV_per_atom": -0.727, "energy_above_hull_meV_per_atom": 50, "cohesive_energy_eV_per_atom": 5.8, "band_gap_eV": 0.0, "states_at_fermi_level_per_eV_per_atom": 0.31, "unenhanced_sommerfeld_coefficient_mJ_per_K2_per_mol_of_atoms": 0.74, "density_g_per_cm3": 9.78, "volume_Å3_per_atom": 15.83, "magnetic_order": "none", "formation_energy_with_spin_orbit_eV_per_atom": -0.724, "band_gap_with_spin_orbit_eV": 0.0, "states_at_fermi_level_with_spin_orbit_per_eV_per_atom": 0.32, "dimensions_of_bonding": 3, "is_polar": false, "nearest_neighbours_Å": {"Rh–B": 2.27, "La–B": 2.83, "Rh–Sn": 2.88}, "neighbours": {"La": "3 B (1 at 2.83 and 2 at 2.96 Å), 10 Rh (2 at 2.96, 4 at 3.02 and 4 at 3.07 Å) and 2 La at 3.29 Å", "Rh1": "4 B at 2.33 Å, 4 Rh at 2.73 Å and 4 La at 2.96 Å", "Rh2": "2 B at 2.27 Å (93° apart), 2 Rh at 2.73 and 2.77 Å, 2 Sn at 2.88 Å and 4 La (2 at 3.02 and 2 at 3.07 Å)", "Sn": "8 Rh at 2.88 Å and 2 Sn at 3.29 Å", "B": "6 Rh (4 at 2.27 and 2 at 2.33 Å) and 3 La (1 at 2.83 and 2 at 2.96 Å) [BRh₆La₃ tricapped trigonal prism]"}, "shortest_distances_of_other_pairs_Å": {"La–Sn": 3.61}, "lowest_mixture_of_other_formulas": [{"formula": "La2Rh9B6", "space_group": "P6/mmm", "share_of_atoms": 0.392, "formation_energy_eV_per_atom": -0.709, "structure_is_from": "the Materials Project"}, {"formula": "LaRh3B", "space_group": "Pm-3m", "share_of_atoms": 0.308, "formation_energy_eV_per_atom": -0.733, "structure_is_from": "the Materials Project"}, {"formula": "LaRhSn", "space_group": "P-62m", "share_of_atoms": 0.254, "formation_energy_eV_per_atom": -0.937, "structure_is_from": "the Materials Project"}, {"formula": "LaRh3Sn2", "space_group": "P6mm", "share_of_atoms": 0.046, "formation_energy_eV_per_atom": -0.762, "structure_is_by_analogy": true}], "energy_above_that_mixture_meV_per_atom": 50}, "notes_on_the_results": {"notes": ["The formation energy is relative to double hcp La, fcc Rh, grey Sn and α-rhombohedral B.", "No lower state came from starting with parallel spins."]}, "run_times": {"relaxation_and_ground_state": ["The learned potential PET-MAD, first guess at the structure, which DFT may not use (20 atoms): 15 s on 4 vCPUs (AMD EPYC).", "r²SCAN single point, 4 runs (20 atoms): from 21 s (108 k-points, light settings) to 40 s (108 k-points, spin-polarised, light settings) on 4 vCPUs (Intel Xeon), summing to 2.3 min.", "r²SCAN single point (20 atoms, 288 k-points): 8 s on 16 vCPUs (AMD EPYC).", "r²SCAN relaxation (20 atoms, 112 k-points, 6 steps): 9 s on 16 vCPUs (AMD EPYC).", "r²SCAN single point with band energies (20 atoms, 144 k-points, bands at 84 k-points): 36 s on 16 vCPUs (Intel Xeon).", "r²SCAN single point with density of states (20 atoms, 81 k-points, 648-point k-mesh for the density of states): 16 s on 16 vCPUs (Intel Xeon).", "r²SCAN+SOC single point with density of states (20 atoms, 81 k-points, 648-point k-mesh for the density of states): 82 s on 16 vCPUs (Intel Xeon).", "Together these used 50 vCPU-minutes."]}}